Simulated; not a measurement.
{"property": "formation energy and charge levels of a defect in a 2D semiconductor or insulator", "host": "monolayer SnSe (puckered)", "formula": "SnSe", "defect": "Cd on a site of Sn", "symbol": "Cd_Sn", "series": ["Atoms on a site of Sn, in monolayer SnSe, with what is put in changing", "Monolayers with Cd on the site of a cation, with the host changing"], "method": "Plane-wave PAW DFT in our DFT code, on a free-standing monolayer that repeats only in its plane, with no symmetry and no vibrations. r²SCAN+rVV10 made 76 rough relaxations in a cell of 48 sites at one k-point, from different sites, remade bonds, random moves and net spins, and from the lowest neutral shapes among 120 relaxations in a learned potential. The search had no starts from the learned potential PET-MAD. In 3,051 other cases its starts gave a neutral form over 0.1 eV (4% of a typical gap) below the other first starts' in 1.0%, and such a form of another defect in 2.4%. That test covered only neutral states. r²SCAN+rVV10 relaxed the lowest few at each charge in the main cell of 100 sites at Γ, and HSE06, which has no dispersion here, relaxed the lowest few of those, and each charge's shape at the next. r²SCAN+rVV10 also tried HSE06's lowest. rev-vdW-DF2 relaxed only r²SCAN+rVV10's lowest, or failing that HSE06's. Each of these three functionals has its own lattice, which is held. Forces were brought under 0.025 eV/Å. The charges from −2 to +2 were tried. The screened hybrid is a single point on HSE06's structure. It is r²SCAN with a share of exact exchange that follows the sheet's calculated screening, from 7% at short range to 100% at long range. Spin–orbit coupling is only in the values that name it, which are single points with any moment along the normal. Each listed charge's lowest state in the main cell was tested by our DFT code's search for lower electronic states. A charged cell is corrected to a lone defect by our own form of the dielectric-slab correction (after Komsa and others, Phys. Rev. X 4, 031044), with r²SCAN+rVV10's static polarisabilities and the far atoms' potentials.", "lab_check_and_known_error": "This kind missed its lab check for levels, sites and ionisation energies, and passed it for the type of doping. The levels were measured by tunnelling in Mo and W dichalcogenides on substrates, while these sheets are free, and are themselves uncertain by 0.1 to 0.35 eV. With spin–orbit shifts added, HSE06's one-electron levels missed 21 measured depths by 0.30 eV on average (14% of the gap, against a mark of 10%), mostly by being shallower, and ordered 87% of clearly different pairs rightly. Its charge transition levels missed 12 by 0.29 eV (15%), the screened hybrid's by 0.27 (14%), and both ordered only 55% rightly. HSE06 had the measured type of doping in 24 of 26 cases, and the site, shape or spin in 10 of 14, some of them measured on thicker crystals, and two hosts' ionisation energies missed by 3% on average. Before doubtful measurements were set aside those were 25 of 29, 10 of 15 and, for three hosts, 6%. No formation energy was checked against a measurement. In r²SCAN+rVV10, and mostly in Mo and W dichalcogenides, a cell about twice as large moved formation energies and levels by 0.02 eV on average (under 1% of the mean energy or gap), though a shallow carrier's can move by 0.2. In that functional VASP repeated 49 formation energies to 0.02 eV on average (0.7% of their mean size), and 99 levels to under 0.01 eV (0.3% of the gap). In 59 cases from across this kind, a search with three times the starts found an HSE06 state that was over 0.1 eV lower (4% of a typical gap) at 10 of 195 charges, by up to 0.85 eV, though at none in a Mo or W dichalcogenide.", "definitions": "A defect counts as named while its guests stay near their sites and no other atom leaves its own by most of a bond. Other defects of the same atoms, such as swaps, weren't searched in full. Charge transition levels are thermodynamic, between the lowest shapes and spins found at each charge, and include the weakly screened energy of charging a sheet in vacuum. Of the band gaps, only the screened hybrid's and G₀W₀'s have that energy too, so a level just beyond another method's edge (a negative depth) can be inside a free sheet's gap. The screened hybrid's depths can be a few tenths of an eV too large, as its gap is mostly wider than G₀W₀'s and lacks spin–orbit coupling. A substrate or a dielectric would narrow the gap, and make donors and acceptors shallower. A carrier spreads over the cell if its mean weight on the outer half of the atoms is over 60% of that on all. A charge that is only such a carrier isn't counted, and a method that doesn't hold a charge has no value for its levels. A defect that is positive at mid-gap acts as a donor, and one that is negative as an acceptor, while a neutral one may still be a deep trap. There two charges are given where a level lies within 0.1 eV, and a neutral defect's spread carrier counts as given up. The screening length is 2π times the in-plane polarisability. One-electron levels are Kohn–Sham eigenvalues above that method's valence band, aligned by the far atoms with no charge correction. They're among the ten bands on either side of the last filled one, less those that spread over the cell. Without spin or spin–orbit coupling each holds two electrons. HSE06's solid reservoirs have r²SCAN+rVV10's cells, which are scaled to its own minimum unless they hold layers, chains or molecules. In a limit that is rich in one of the host's elements, the monolayer sets the other's, and no further compound is considered. A method in which the monolayer is unstable against its elements has no such limits. Heights count from the bent sheet, and nearest atoms are in Å from the defect's middle, with z along the normal. Moments are Hirshfeld's. A small v is a vacancy.", "notes": ["Cd_Sn(+2) fits the model of its charge poorly, so its correction is less sure.", "At the charge +1, HSE06 didn't hold a further hole at the defect.", "In the screened hybrid the charge +2 is stable over less than 0.15 eV, which is within the method's error.", "In the screened hybrid the charge -2 is stable over less than 0.15 eV, which is within the method's error."], "host_values": {"lattice_constants_Å": {"HSE06": [4.196, 4.51], "r²SCAN+rVV10": [4.168, 4.492], "rev-vdW-DF2": [4.267, 4.393]}, "bonds_in_HSE06_Å": {"Sn–Se": [2.69, 2.82]}, "band_gap_eV": {"HSE06": 1.6, "screened hybrid": 2.19, "r²SCAN+rVV10": 1.39, "rev-vdW-DF2": 1.01, "r²SCAN+rVV10 with spin–orbit coupling": 1.3, "G₀W₀ from r²SCAN, on HSE06's structure": 2.22}, "valence_band_from_the_vacuum_eV": {"HSE06": -4.77, "screened hybrid": -5.08, "r²SCAN+rVV10": -4.65, "rev-vdW-DF2": -4.53, "r²SCAN+rVV10 with spin–orbit coupling": -4.64}, "static_screening_length_in_r²SCAN+rVV10_Å": 116.7, "carriers_trapped_by_the_perfect_sheet": {"about": "In the same cells and methods, the sheet with no defect was searched for a pair of holes or of electrons that traps itself, from joined atoms and broken bonds, and in HSE06 for a single carrier, from a few distortions. A positive depth means that they are lower trapped than in the band, and a negative one that the state is metastable. No barrier to trapping was calculated, and none of this was checked against a measurement.", "states": [{"carriers": "two electrons", "structure_in_HSE06": "Of the host's atoms, these have drawn together: Se–Sn from 3.37 to 2.87 Å, Se–Sn from 3.37 to 2.95 Å and Sn–Sn from 4.20 to 3.13 Å. Of the host's atoms, these have drawn apart: Se–Sn from 2.82 to 3.43 Å (×2). The sheet bends by 0.4 Å across the cell.", "transition": "(0/-2)", "below_the_conduction_band_eV": {"HSE06": -0.22, "screened hybrid": 0.1, "r²SCAN+rVV10": -0.31}}]}, "formation_energy_eV_per_formula_unit": {"HSE06": -0.79, "r²SCAN+rVV10": -0.65, "rev-vdW-DF2": -0.69}}, "formation_energy_when_neutral_eV": {"from hcp Cd and α-Sn": {"HSE06": -0.11, "r²SCAN+rVV10": -0.09, "rev-vdW-DF2": 0.11}, "on the two limits": "They are lower bounds, since a guest's own compounds with the host's elements may form first, which can raise them by several eV.", "Sn-rich, with Cd from hcp Cd": {"HSE06": -0.11, "r²SCAN+rVV10": -0.09, "rev-vdW-DF2": 0.11}, "Se-rich, with Cd from hcp Cd": {"HSE06": -0.9, "r²SCAN+rVV10": -0.75, "rev-vdW-DF2": -0.58}}, "charge_with_the_Fermi_level_at_mid_gap": {"HSE06": "0", "screened hybrid": "0", "r²SCAN+rVV10": "0", "rev-vdW-DF2": "0"}, "charges_stable_within_the_gap": {"HSE06": [0], "screened hybrid": [2, 0, -2]}, "charge_transition_levels": [{"transition": "(+2/0)", "caution": "Some of these results are doubtful; see the notes after them.", "from_the_vacuum_eV": {"HSE06": -4.91, "screened hybrid": -4.97, "r²SCAN+rVV10": -4.97, "r²SCAN+rVV10 with spin–orbit coupling": -4.97}, "above_the_valence_band_eV": {"HSE06": -0.13, "screened hybrid": 0.11, "r²SCAN+rVV10": -0.32, "r²SCAN+rVV10 with spin–orbit coupling": -0.33}, "below_the_conduction_band_eV": {"HSE06": 1.73, "screened hybrid": 2.08, "r²SCAN+rVV10": 1.71, "r²SCAN+rVV10 with spin–orbit coupling": 1.63}, "notes_on_the_results": {"caution": ["At the charge +2 the carrier is lower when spread over the cell in r²SCAN+rVV10, where a higher state that holds it is counted. In the screened hybrid the two carriers come together (negative U), as no stable state was found at the charge +1."]}}, {"transition": "(0/-1)", "caution": "Some of these results are doubtful; see the notes after them.", "from_the_vacuum_eV": {"HSE06": -3.09, "screened hybrid": -3.16, "r²SCAN+rVV10": -3.12, "r²SCAN+rVV10 with spin–orbit coupling": -3.14}, "above_the_valence_band_eV": {"HSE06": 1.68, "screened hybrid": 1.92, "r²SCAN+rVV10": 1.53, "r²SCAN+rVV10 with spin–orbit coupling": 1.5}, "below_the_conduction_band_eV": {"HSE06": -0.08, "screened hybrid": 0.27, "r²SCAN+rVV10": -0.14, "r²SCAN+rVV10 with spin–orbit coupling": -0.2}, "notes_on_the_results": {"caution": ["In HSE06 and the screened hybrid the perfect sheet's own level for trapped electrons is deeper than this one or within 0.2 eV of it, so in this step the defect holds them little better, if at all. In HSE06 the charge -1 is never the lowest (negative U)."]}}, {"transition": "(-1/-2)", "from_the_vacuum_eV": {"HSE06": -3.16, "screened hybrid": -3.2, "r²SCAN+rVV10": -3.15, "r²SCAN+rVV10 with spin–orbit coupling": -3.17}, "above_the_valence_band_eV": {"HSE06": 1.61, "screened hybrid": 1.88, "r²SCAN+rVV10": 1.51, "r²SCAN+rVV10 with spin–orbit coupling": 1.47}, "below_the_conduction_band_eV": {"HSE06": -0.01, "screened hybrid": 0.31, "r²SCAN+rVV10": -0.12, "r²SCAN+rVV10 with spin–orbit coupling": -0.17}, "notes_on_the_results": {"caution": ["In HSE06 the charge -1 is never the lowest (negative U)."]}}, {"transition": "(0/-2)", "from_the_vacuum_eV": {"HSE06": -3.13, "screened hybrid": -3.18, "r²SCAN+rVV10": -3.13, "rev-vdW-DF2": -3.18, "r²SCAN+rVV10 with spin–orbit coupling": -3.16}, "above_the_valence_band_eV": {"HSE06": 1.65, "screened hybrid": 1.9, "r²SCAN+rVV10": 1.52, "rev-vdW-DF2": 1.35, "r²SCAN+rVV10 with spin–orbit coupling": 1.49}, "below_the_conduction_band_eV": {"HSE06": -0.05, "screened hybrid": 0.29, "r²SCAN+rVV10": -0.13, "rev-vdW-DF2": -0.34, "r²SCAN+rVV10 with spin–orbit coupling": -0.19}, "notes_on_the_results": {"caution": ["In HSE06 and the screened hybrid the perfect sheet's own level for trapped electrons is deeper than this one or within 0.2 eV of it, so in this step the defect holds them little better, if at all."]}}], "agreement_of_the_methods": "HSE06, r²SCAN+rVV10 and rev-vdW-DF2 all put the formation energy from the elements within 0.15 eV of zero. HSE06, screened hybrid, r²SCAN+rVV10 and rev-vdW-DF2 agree on its charge at mid-gap. From the vacuum, the 3 functionals' (+2/0) levels span 0.06 eV, or 4% of HSE06's gap. From the vacuum, the 3 functionals' (0/-1) levels span 0.07 eV, or 4% of HSE06's gap. From the vacuum, the 3 functionals' (-1/-2) levels span 0.05 eV, or 3% of HSE06's gap. From the vacuum, the 4 functionals' (0/-2) levels span 0.05 eV, or 3% of HSE06's gap.", "states": [{"charge": 2, "method": "HSE06", "net_spin_μB": 0, "structure": "One Se lies 0.65 Å outwards and 0.93 Å sideways from a site of Se, with 2 Sn at 2.56 and 2.91 Å and 1 Cd at 2.79 Å. From it, that site's other neighbours are 1 Sn at 4.01 Å. One Cd lies 0.67 Å inwards and 0.18 Å sideways from a site of Sn, with 4 Se at 2.69, 2.73 and 2.79 (×2) Å. Those two sites are 2.70 Å apart. Of the host's atoms, these have drawn together: Se–Sn from 3.37 to 2.82 Å and Se–Sn from 3.37 to 2.92 Å. Of the host's atoms, these have drawn apart: Se–Sn from 2.82 to 3.60 Å. The sheet bends by 0.2 Å across the cell.", "Bader_charges_e": ["Se -0.76", "Cd +0.83"], "one_electron_levels_in_the_gap_eV": {"HSE06": ["1.30: empty, 55% on Se, 44% on Sn"], "r²SCAN+rVV10 with spin–orbit coupling": ["0.84 (×2): empty"]}, "charge_correction_eV": 1.65, "nearest_atoms": ["Se 0.43 -0.15 -1.78", "Cd -0.43 0.15 0.85", "Se 1.67 -1.46 1.70", "Sn 1.59 -2.18 -0.74", "Se -1.96 2.34 1.17", "Se -2.39 -1.71 1.21", "Sn 2.01 2.28 -1.53", "Sn -2.54 2.52 -1.45", "Se 1.86 2.65 1.15", "Sn -2.49 -2.10 -1.45", "Se 4.05 0.51 -1.10", "Se -0.28 -3.95 -1.10", "Sn -4.48 0.12 1.47"]}, {"charge": 0, "method": "HSE06", "net_spin_μB": 0, "structure": "One Cd lies 0.58 Å inwards and 0.12 Å sideways from a site of Sn, with 3 Se at 2.62 and 2.68 (×2) Å. The sheet bends by 0.2 Å across the cell.", "Bader_charges_e": ["Cd +0.82"], "one_electron_levels_in_the_gap_eV": {"HSE06": [], "r²SCAN+rVV10 with spin–orbit coupling": []}, "nearest_atoms": ["Cd 0.00 0.00 0.68", "Se 0.00 0.59 -1.88", "Se -2.05 -1.65 1.18", "Se 2.05 -1.65 1.18", "Se -1.98 2.60 0.99", "Se 1.98 2.60 0.99", "Sn -2.12 -2.14 -1.48", "Sn 2.12 -2.14 -1.48", "Sn -2.12 2.38 -1.71", "Sn 2.12 2.38 -1.71"]}, {"charge": -1, "method": "HSE06", "net_spin_μB": 1, "structure": "One Se lies 0.54 Å outwards and 1.03 Å sideways from a site of Se, with 1 Cd at 2.63 Å and 2 Sn at 2.73 and 2.80 Å. From it, that site's other neighbours are 1 Sn at 3.65 Å. One Cd lies 0.41 Å inwards and 0.23 Å sideways from a site of Sn, with 4 Se at 2.63, 2.66, 2.70 and 2.77 Å. Around a taken site of Se, Sn–Sn has closed from 4.20 to 3.28 Å. Those two sites are 3.37 Å apart. The sheet bends by 0.2 Å across the cell.", "largest_moments_μB": ["Sn 0.38", "Sn 0.19", "Se 0.06"], "Bader_charges_e": ["Se -0.88", "Cd +0.79"], "one_electron_levels_in_the_gap_eV": {"HSE06": ["0.74: up, filled, 65% on Sn, 34% on Se", "1.48: down, empty, 68% on Sn, 30% on Se"], "r²SCAN+rVV10 with spin–orbit coupling": ["0.66: filled", "1.21: empty"]}, "charge_correction_eV": 0.46, "nearest_atoms": ["Se -0.70 1.05 1.83", "Cd 0.70 -1.05 1.07", "Sn -1.39 1.45 -0.78", "Sn -3.26 3.50 0.97", "Se 2.81 -2.63 1.37", "Se 0.78 -0.49 -1.57", "Sn 0.82 3.39 1.63", "Se -1.42 -2.80 1.34", "Sn -3.46 -0.92 1.60", "Se 2.96 1.74 1.18", "Sn 2.76 -2.94 -1.32", "Se 0.65 3.91 -1.05", "Sn -1.41 -3.07 -1.34", "Se -3.44 -0.51 -1.06", "Sn 2.80 1.35 -1.52", "Se -5.52 1.89 1.16"], "next_states_found": [{"higher_by_eV": {"HSE06": 0.08}, "net_spin_μB": 1, "structure": "One Cd lies 0.12 Å inwards and 0.05 Å sideways from a site of Sn, with 3 Se at 2.81 and 2.87 (×2) Å."}]}, {"charge": -2, "method": "HSE06", "net_spin_μB": 0, "structure": "One Se lies 0.60 Å outwards and 1.12 Å sideways from a site of Se, with 1 Cd at 2.60 Å and 2 Sn at 2.77 Å. From it, that site's other neighbours are 1 Sn at 3.72 Å. One Cd lies 0.44 Å inwards and 0.24 Å sideways from a site of Sn, with 4 Se at 2.60, 2.69 (×2) and 2.79 Å. Those two sites are 3.37 Å apart. Of the host's atoms, these have drawn together: Se–Sn from 3.37 to 2.79 Å and Sn–Sn from 4.20 to 3.03 Å. Of the host's atoms, these have drawn apart: Se–Sn from 2.82 to 3.60 Å.", "Bader_charges_e": ["Se -0.88", "Cd +0.78"], "one_electron_levels_in_the_gap_eV": {"HSE06": ["0.85: filled, 71% on Sn, 27% on Se"], "r²SCAN+rVV10 with spin–orbit coupling": ["0.81 (×2): filled"]}, "charge_correction_eV": 1.83, "nearest_atoms": ["Se -0.21 0.39 1.87", "Cd 1.15 -1.63 0.98", "Sn -1.16 1.03 -0.65", "Sn -2.86 2.87 1.05", "Se 3.28 -3.25 1.21", "Sn 1.26 2.74 1.61", "Se 1.37 -1.32 -1.69", "Se -1.00 -3.38 1.28", "Se 3.40 1.10 1.11", "Sn -3.02 -1.48 1.58", "Sn 3.14 -3.47 -1.51", "Se 1.07 3.31 -1.06", "Sn -0.99 -3.63 -1.39", "Se -3.05 -1.09 -1.06", "Sn 3.23 0.68 -1.59"], "next_states_found": [{"higher_by_eV": {"HSE06": 0.22}, "net_spin_μB": 0, "structure": "One Sn lies 1.08 Å sideways from a site of Sn, with 2 Se at 2.79 and 2.89 Å and 2 Sn at 3.12 and 3.29 Å. From it, that site's other neighbours are 1 Se at 3.19 Å. One Se lies 1.25 Å beyond the sheet's outer plane of atoms, in a hollow, with 1 Cd at 2.60 Å and 2 Sn at 2.76 and 2.79 Å. One Cd lies 0.29 Å inwards and 0.22 Å sideways from a site of Sn, with 4 Se at 2.60, 2.68 (×2) and 2.84 Å. A site of Se is empty, and around it Sn–Sn is 3.43 Å, against 4.20 Å in the perfect sheet. Of the host's atoms, these have drawn apart: Se–Sn from 2.82 to 3.45 Å. The sheet bends by 0.3 Å across the cell."}]}], "lowest_neutral_shapes_of_the_search": [{"method": "r²SCAN+rVV10, roughly, in the small cell", "above_the_lowest_eV": 0.0, "net_spin_μB": 0, "structure": "One Cd lies 0.60 Å inwards from a site of Sn, with 4 Se at 2.63, 2.70 (×2) and 3.12 Å."}, {"method": "r²SCAN+rVV10, roughly, in the small cell", "above_the_lowest_eV": 0.02, "net_spin_μB": 0, "structure": "One Cd lies 0.59 Å inwards and 0.09 Å sideways from a site of Sn, with 4 Se at 2.68, 2.70 and 2.76 (×2) Å. Of the host's atoms, these have drawn together: Se–Sn from 3.36 to 2.96 Å. Of the host's atoms, these have drawn apart: Se–Sn from 2.81 to 3.61 Å."}], "run_times": ["r²SCAN+rVV10 single point in our DFT code (48 atoms): 23 s on 4 vCPUs (AMD EPYC).", "r²SCAN+rVV10 rough relaxations of the search, up to eight in turn, in our DFT code, 18 runs (48 atoms): 63 to 1,743 s each on 4 vCPUs (AMD EPYC 9755).", "relaxations with a learned potential, and not DFT (48 atoms): 3 s on one shared H100.", "r²SCAN+rVV10 single point in our DFT code, 6 runs (100 atoms): 43 to 197 s each on 16 vCPUs (AMD EPYC, AMD EPYC 9755, Intel Xeon 6975P-C, Intel Xeon Platinum 8488C).", "r²SCAN+rVV10 relaxation in our DFT code, 9 runs (100 atoms): 184 to 673 s each on 16 vCPUs (AMD EPYC 9755, Intel Xeon 6975P-C, Intel Xeon Platinum 8488C).", "HSE06 single point in our DFT code (100 atoms): 12 s on one H200.", "HSE06 relaxation in our DFT code, 13 runs (100 atoms): 14 to 30 s each on one H100.", "HSE06 search for a lower electronic state in our DFT code, 5 runs (100 atoms): 34 to 50 s each on one H100.", "r²SCAN+rVV10 search for a lower electronic state in our DFT code, 5 runs (100 atoms): 264 to 482 s each on 16 vCPUs (AMD EPYC 9755, Intel Xeon 6975P-C).", "screened hybrid single point in our DFT code (100 atoms): 36 s on one H200.", "screened hybrid single point with a search for a lower electronic state in our DFT code, 4 runs (100 atoms): 48 to 106 s each on one H100.", "rev-vdW-DF2 single point in our DFT code (100 atoms): 33 s on 16 vCPUs (AMD EPYC).", "rev-vdW-DF2 relaxation with a search for a lower electronic state in our DFT code, 4 runs (100 atoms): 136 to 746 s each on 16 vCPUs (AMD EPYC 9755).", "r²SCAN+rVV10 spin–orbit single point in our DFT code (100 atoms): 15 s on one H200.", "r²SCAN+rVV10 spin–orbit single point with a search for a lower electronic state in our DFT code, 4 runs (100 atoms): 14 to 40 s each on one H100."]}